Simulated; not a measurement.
{"formula": "ZrNb2Ge", "space_group": "Cmcm", "property": "orbital make-up of the electronic states", "method": {"name": "r²SCAN, with Löwdin's projections of the states", "program": "our DFT code", "known_error": "In our tests on 61 crystals, our DFT code and VASP agreed within 0.05 eV on a centre and 1 point on a share nine times in ten, but another choice of orbitals often changes a share by 10 to 60% of itself, and typically moves a centre by 0.1 eV, or by 0.3 for an early metal's d and 0.7 for a metal's p."}, "notes": ["Our DFT code projects the states on free atoms' orbitals, made orthogonal by Löwdin's method, and our own script averages over energy, so counts and shares are approximate.", "A shell's centre is the mean energy of the middle 80% of its filled states, over all its element's atoms, and its marks are the means around their 10% and 90% points. Its count includes its share of the bonds, so a formally empty shell has one too.", "Energies are from the Fermi level, and states are counted down to −17 eV. A shell may have gaps between its marks, so its centre is a mean and needn't be a level. Weight in a distant band can pull a mark far out, and the centre too.", "Densities of states are of both spins, and are converged to about 5%, except beside narrow peaks and in dips. Those at the Fermi level are averaged over about 0.1 eV, so beside a steep edge they take in its tail.", "The rest of the states lies in shells that aren't named, such as most elements' outer s, or in no orbital, as between the atoms. Most metals' empty p shells aren't projected on, so their neighbours' counts and shares take in part of that weight."], "values": {"filled_shells": {"Zr 4d": {"electrons_per_atom": 3.1, "centre_eV": -1.9, "lower_mark_eV": -5.5, "upper_mark_eV": -0.4}, "Nb 4d": {"electrons_per_atom": 4.2, "centre_eV": -1.93, "lower_mark_eV": -3.8, "upper_mark_eV": -0.5}, "Ge 4s": {"electrons_per_atom": 1.3, "centre_eV": -9.11, "lower_mark_eV": -9.8, "upper_mark_eV": -6.4}, "Ge 4p": {"electrons_per_atom": 3.0, "centre_eV": -2.97, "lower_mark_eV": -4.6, "upper_mark_eV": -1.3}}, "states_at_the_fermi_level_per_eV_per_atom": 0.53, "mean_states_per_eV_per_atom_in_ranges_from_the_fermi_level": {"−1.5 to 0 eV": 0.91, "−0.3 to 0 eV": 0.61, "0 to 0.3 eV": 0.55, "0 to 1.5 eV": 0.53}, "shares_at_the_fermi_level_percent": {"Nb 4d": 56, "Zr 4d": 27, "Ge 4p": 5, "the rest": 12}, "states_at_the_fermi_level_per_eV_per_atom_of_its_element": {"Zr 4d": 0.57, "Nb 4d": 0.6, "Ge 4s": 0.007, "Ge 4p": 0.11}}, "structure": {"cell": {"a": 3.661, "b": 19.991, "c": 4.054}, "sites": [["Zr", "4c", 0, 0.1958, 0.25], ["Nb", "4c", 0, 0.5649, 0.25], ["Nb", "4c", 0, 0.9409, 0.25], ["Ge", "4c", 0, 0.3373, 0.25]], "relaxed_in": "r²SCAN", "starting_structure": "a calculated one from the Alexandria database"}, "ground_state": {"method": "r²SCAN", "program": "our DFT code", "energy_above_hull_meV_per_atom": 28, "magnetic_order": "none"}, "notes_on_the_results": {"notes": ["Within 1.5 eV of the Fermi level the density of states, per eV and atom and averaged over about 0.1 eV, is highest (1.27) at −1.40 eV. Within 1.5 eV of the Fermi level it is lowest (0.34) at +0.80 eV."]}, "run_times": {"this_property": ["Our DFT code, r²SCAN single point with density of states (8 atoms, 900 k-points, 5,184-point k-mesh for the density of states): 43 s on 16 vCPUs (AMD EPYC)."]}}